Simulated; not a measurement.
{"fragment": "SiHCl3", "formula": "SiHCl3", "covered_by": "Cl*, 12 in the cell, or 7.6 a nm²", "face": "IrSi(011)", "about": "Part of a network of reactions for the thermal atomic layer deposition of IrSi on itself. The slab was cut from the crystal at rev-vdW-DF2's lattice (a = 5.556, b = 3.295, c = 6.265 Å), and is 7.4 Å thick, with its lowest 50% of atoms held and Si outermost. In rev-vdW-DF2 it had the lowest surface energy, by only 1 to 3%, of 38 endings of 9 low-index faces that aren't polar, each in its smallest cell, at chemical potentials midway between those of the film's equilibria with its two neighbouring solids. In rev-vdW-DF2's tests of this slab with Cl, CO and an adatom, a finer k-mesh than the energies' moved an energy of adsorption by up to 0.03 eV (1.6%), and more held layers by 0.07 eV (4.1%), where the percentages are of those energies' mean size.", "method": "Plane-wave PAW DFT in our DFT code. rev-vdW-DF2 made the structures and vibrations, from starts that learned potentials proposed, and r²SCAN+rVV10, optB88-vdW and RPBE are single points on those structures. optB88-vdW is close kin to rev-vdW-DF2, so their agreement shows little. RPBE has no dispersion, so it binds large fragments too weakly, to the slab and to each other. A star marks what is adsorbed. Energies are electronic, with no zero-point energy unless they say so. PET-MAD ran with D3 dispersion. The slab is Ir48Si48, with its lowest 48 atoms held, in a cell of 1.57 nm² by 27.5 Å, with a dipole correction. Its k-mesh is 2×2 shifted for structures and 2×2 shifted for energies, which are extrapolated from a Gaussian smearing of 0.2 eV. Each energy had a search for lower electronic states. rev-vdW-DF2's also tested for a magnet, and the other methods have spin only where it found one. In a bond or a structure the slab's atoms are marked (s) and the layer's (l), and z is from the slab's highest atom under the layer alone. Atoms count as bonded within 1.22 times the sum of their covalent radii plus 0.1 Å, and hollows of different stacking aren't told apart. Wavenumbers are with the slab held still, so by the reduced mass the stretch of a bond to one of its atoms is too low, by up to about half where that atom is much the lighter. The layer is held still too, so the stretch of a heavy atom's bond to one of its light atoms can be several times too low. The layer's copies are spectators, and whatever the equation names is added to them. Every structure has that same count, which stay whole on the slab but are arranged anew, and its energy is taken against the layer alone, as its own search arranged it, which needn't be the lowest way. What is added can squeeze the spectators into the rest of a small cell, which can cost more than on a wide face at this coverage. Only a metal atom that is added, bare or in a complex, may bond to spectators, and not if one of its ligands is their like. Any other bond to one counts as another species, and so as another step. Whether such a layer would form, or last at a process's temperature, isn't tested here.", "the_layer_alone_in_rev-vdW-DF2": {"copies_by_their_bonds": {"Cl to 1 Si": 8, "Cl to 2 Ir": 4}}, "known_errors": ["Against 9 binding energies of H, O and small molecules on Ru, Rh and Ir, derived from measurements, the mean absolute error was 0.33 eV (29% of the mean size) in rev-vdW-DF2, 0.49 (43%) in r²SCAN+rVV10, 0.33 (29%) in optB88-vdW and 0.29 (25%) in RPBE. In rev-vdW-DF2, all of them were too strong. RPBE's error is mostly that of NH₃ and two alkanes, which it binds too weakly or not at all. In rev-vdW-DF2, 7 differences between them of over 0.2 eV (0.61 on average) were 25% off, and 100% had the right sign. So rev-vdW-DF2 missed our pass mark (0.2 eV and 25%, with differences under 50% off and 85% right in sign). Trends between faces are barely tested. No measured case had a halogen, a precursor or a large ligand, or was on Mo or a compound.", "That check is of clean faces. Among spectators only two values were checked, water's binding among O on Ru and CO's barrier to burning among O on Rh (with 0.44 of a layer, against the measured 0.5), and the mean absolute error was 0.18 eV (20% of the mean size) in rev-vdW-DF2, 0.33 (37%) in r²SCAN+rVV10, 0.18 (21%) in optB88-vdW and 0.27 (30%) in RPBE. These are too few for a pass.", "A lower arrangement may exist. A fragment that is no step's reactant has seldom had such a start.", "Of 161 random states and tops on covered faces, a search twice as long from another seed found one lower by over 0.1 eV for 29 (18%), by 1.12 eV at most, and only a higher one for 25. It found one for 1 of the 2 that had none.", "In 14 random cases with no spin in the narrower cells, VASP's r²SCAN+rVV10 gave the saddles' heights over their two ends within 0.008 eV of this program's on average (1.0% of their mean size), and 0.04 eV at worst."], "search": "The learned potential PET-MAD relaxed 56 starts, and then 32 changes to the lowest. The starts brought the free molecule down onto the layer or into a hole in it, or took its poses from the clean face, so a lower form may lie behind a barrier. Another learned potential relaxed the lowest again. DFT relaxed 5 of the proposed structures.", "reaction": "SiHCl3(g) → SiHCl3*", "its_energy_eV": {"covered": {"rev-vdW-DF2": -0.32, "r²SCAN+rVV10": -0.32, "optB88-vdW": -0.45, "RPBE": 0.18, "range": "0.63 eV, 198% of their mean size (0.13 eV without RPBE)", "signs": "differ, but only by RPBE's"}, "clean": {"rev-vdW-DF2": -0.47, "r²SCAN+rVV10": -0.54, "optB88-vdW": -0.55, "RPBE": 0.25}}, "rise_from_the_clean_face_eV": {"rev-vdW-DF2": 0.16, "r²SCAN+rVV10": 0.22, "optB88-vdW": 0.09, "RPBE": -0.07, "range": "0.29 eV, 215% of their mean size (0.13 eV without RPBE)", "signs": "differ, but only by RPBE's"}, "in_rev-vdW-DF2": {"bonded": "it lies clear of the slab", "bonded_on_the_clean_face": "no bond to the slab", "bonds_to_the_slab_Å": "none, and the nearest contact is 3.93 Å", "own_bonds_Å": {"Cl1–Si2": 2.05, "Si2–H3": 1.47, "Si2–Cl4": 2.05, "Si2–Cl5": 2.04}, "bader_charge_e": 0.01, "bader_charges_e": {"Cl1": -0.73, "Si2": 2.8, "H3": -0.61, "Cl4": -0.73, "Cl5": -0.73}, "work_function_eV": {"the_layer_alone": 5.96, "with_it": 6.11}, "wavenumbers_cm-1": "9 15 18 35 38 43 164 165 239 466 565 571 768 779 2254", "to_the_nearest_spectators_Å": ["H3–Cl(l) 2.85", "H3–Cl(l) 2.94", "Cl4–Cl(l) 3.60"], "structure_Å": "Cl1 0.00 0.00 4.98; Si2 0.22 -1.98 4.52; H3 0.78 -2.10 3.16; Cl4 -1.60 -2.92 4.59; Cl5 1.50 -2.86 5.85; Cl(l) 0.68 -0.14 1.08; Cl(l) 3.04 -3.57 1.97; Cl(l) -0.94 -3.34 1.07"}, "run_times": ["a search for a fragment's layers with the learned potential PET-MAD (120 atoms): 4,595 s on 16 vCPUs (AMD EPYC).", "anneals by molecular dynamics, and relaxations with a learned potential, and not DFT (108 atoms): 112 s on one shared H100.", "relaxations with a learned potential, and not DFT, 2 runs (108 to 113 atoms): 1 to 2 s each on one shared H100.", "rev-vdW-DF2 relaxation of a slab in our DFT code, 9 runs (108 to 113 atoms): 113 to 920 s each on 16 vCPUs (AMD EPYC, Intel Xeon).", "rev-vdW-DF2 single point on a slab in our DFT code, with a search for lower electronic states, 4 runs (108 to 113 atoms): 39 to 763 s each on 16 vCPUs (AMD EPYC, Intel Xeon).", "a search for a fragment's poses with the learned potential PET-MAD (101 atoms): 462 s on 16 vCPUs (AMD EPYC).", "a search for a fragment's poses among spectators with the learned potential PET-MAD (113 atoms): 261 s on 16 vCPUs (Intel Xeon).", "r²SCAN+rVV10 single point on a slab in our DFT code, with a search for lower electronic states, 2 runs (108 to 113 atoms): 232 to 590 s each on 16 vCPUs (Intel Xeon).", "optB88-vdW single point on a slab in our DFT code, with a search for lower electronic states, 2 runs (108 to 113 atoms): 56 to 63 s each on 16 vCPUs (AMD EPYC, Intel Xeon).", "RPBE single point on a slab in our DFT code, with a search for lower electronic states, 2 runs (108 to 113 atoms): 81 to 105 s each on 16 vCPUs (Intel Xeon).", "rev-vdW-DF2 force constants of an adsorbate by finite differences in our DFT code (113 atoms): 1,905 s on 16 vCPUs (Intel Xeon)."]}